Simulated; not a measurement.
{"formula": "CeSi2", "space_group": "I4_1/amd", "property": "magnetic ordering temperature, exchange couplings and magnons", "method": {"name": "r²SCAN linear response, with a classical Monte Carlo", "program": "The DFT code and UppASD 6.0.2"}, "notes": ["The spins are turned slightly, with all the electrons free to relax, and the energy is mapped on E = −Σ J e·e over pairs of unit vectors, so a positive J favours parallel spins.", "The response is on a k-mesh of 864 points, with 72 empty bands and a smearing of 0.1 eV.", "The Curie–Weiss temperature is much rougher than an ordering temperature, and can have the wrong sign where couplings compete.", "The remaining notes are on the crystal's structure and ground state.", "r²SCAN leaves the 4f electron of trivalent Ce at the Fermi level, which can make an insulator a metal. A partly filled 4f shell has several states in r²SCAN, and a calculation can end in one that is up to 0.1 eV per atom above the lowest.", "r²SCAN can give a metal moments that are too large, or that the real one lacks, and can choose the wrong order."], "caution": "Some of these results are doubtful; see the notes after them.", "structure": {"origin_choice": 2, "cell": {"a": 4.159, "c": 14.102}, "sites": [["Ce", "4a", 0, 0.75, 0.125], ["Si", "8e", 0, 0.25, 0.2913]], "relaxed_in": "r²SCAN", "starting_structure": "a calculated one from the Materials Project"}, "values": {"curie_temperature_K": null}, "measured": ["Measurements find no magnetic order, down to 0.1 K, by heat capacity measurements (quoted by Tegomo Chiogo et al., arXiv:2603.29599, 2026)."], "ground_state": {"method": "r²SCAN", "program": "dft", "energy_above_hull_meV_per_atom": 0, "magnetic_order": "ferromagnetic", "kind_of_order_is_decided_in_this_method": false}, "notes_on_the_results": {"notes": ["Because of the f moments of Ce, none of the figures below is given as a value.", "In this calculation it is a metal. Its spins are Ce 0.91 μB, with what they induce around them. Spin–orbit coupling is left out, and the functional describes the f moments of Ce badly, so what follows may be far from the truth.", "The chief couplings in meV, each with the first atom's number of such neighbours: Ce–Ce +1.68 (4 at 4.09 Å), −1.69 (4 at 4.16 Å), +1.44 (8 at 5.84 Å), +1.06 (4 at 5.88 Å), −0.16 (4 at 7.17 Å), −0.16 (8 at 8.29 Å). They are chosen by strength, number and nearness, and the strongest left out is Ce–Ce +0.21 (4 at 12.28 Å).", "All of one atom's couplings add up to: Ce +13.4 meV. The model fades them out between 7 and 14 Å, and each sum is of the faded ones, though the chief couplings are given whole.", "In the model this order is stable against every small turn, so no spiral, canting or other order lies lower.", "In a classical Monte Carlo (UppASD) it orders at 37 K, against 52 K in mean field. Moments this small change their size as they turn, which the model leaves out, so the temperatures may be wrong by a factor of two or more. Couplings that oppose this order cancel 43% of those that favour it. The Monte Carlo's figure is sensitive to errors in that share. The Curie–Weiss temperature is +52 K.", "Magnons, by UppASD's linear spin-wave theory without anisotropy: their band is 72 meV wide, and the stiffness D of ħω = Dq² is 122 meV Å², the geometric mean of three principal values that run from 96 to 200. That is an exchange stiffness A of 0.73 pJ/m. The higher magnons would be broadened by the electrons' spin flips.", "The remaining notes are on the crystal's structure and ground state.", "The magnetic order is undecided, since the lowest states are too close to rank with confidence."]}, "run_times": {"this_property": ["r²SCAN single point (6 atoms, 147 k-points, spin-polarised, light settings): 15 s on 4 vCPUs (AMD EPYC).", "r²SCAN single point with exchange couplings (6 atoms, 864 k-points, spin-polarised): 3.4 min on 16 vCPUs (AMD EPYC).", "UppASD, classical Heisenberg Monte Carlo temperature scan with the model's ground state and spin waves (2 spins and 184 couplings per cell, supercells of some thousands of spins): 35 s on 16 vCPUs (AMD EPYC).", "Together these used 64 vCPU-minutes."]}}